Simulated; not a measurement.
{"material": "β-In₀.₂₅Ga₁.₇₅O₃/β-Al₀.₇₅In₀.₅Ga₀.₇₅O₃ on β-Ga₂O₃(001)", "family": "junctions of β-Ga₂O₃'s alloys", "design": {"substrate": "beta-Ga2O3", "face": "001", "first": "beta-In0.25Ga1.75O3", "second": "beta-Al0.75In0.5Ga0.75O3"}, "junction": "β-In₀.₂₅Ga₁.₇₅O₃/β-Al₀.₇₅In₀.₅Ga₀.₇₅O₃ on β-Ga₂O₃(001)", "structure": "β-gallia", "substrate": "β-Ga₂O₃", "face": "(001)", "method": {"program": "dft", "version": "0.2.0 for most permittivities and relaxations of superlattices", "settings": "PAW at 520 eV. Each layer is relaxed in r²SCAN as a strained bulk crystal. Its band edges are those of a dielectric-dependent hybrid, which is PBE0 with its share of exact exchange set once to the inverse of the layer's electronic permittivity in r²SCAN. r²SCAN adds the shifts from a finer k-mesh and from spin–orbit coupling. The potentials at the atoms of an r²SCAN superlattice line up the two layers, whose middles are held while the interfaces relax, and the barriers are the mean of its two interfaces'."}, "check_against_measurements": {"summary": "The barrier for electrons was compared with 10 measured junctions of β-(Al,Ga)₂O₃ on β-Ga₂O₃ (Bhuiyan et al., 2020, 2021 and 2023; Wakabayashi et al., 2018), each a valence offset from photoemission plus measured gaps, with up to 52% Al, which was rounded to eighths. Its mean error was 0.07 eV in a value and 0.12 eV in a change between two junctions, but nine of the ten come from one laboratory and are uncertain by 0.15 to 0.2 eV, and four are on (100), which isn't offered here since its calculated value depends by up to 0.2 eV on where the alloy's cell is cut. The barrier for holes, on which the type of alignment rests, failed its check, and the face's effect, alloys with In or more Al, other substrates and the gaps are unchecked.", "properties": {"barrier for electrons": {"bar": "met", "least_change_taken_as_resolved": "0.2 eV"}}, "failed": {"barrier for holes": "an error in a change of 0.133 eV, against a bar of 0.06 and 0.125 for predicting no change"}}, "warnings": "An alloy is one small ordered cell, the interfaces are undoped, and the atoms don't vibrate. Whether a layer could be grown, or would relax its strain, separate or take another structure, is untested.", "definitions": "The barrier for electrons is the second layer's conduction edge less the first's, and that for holes is the first's valence edge less the second's. Of the four methods, the last is the result, and the only one that the check against measurements speaks of. The substrate only sets the lattice in the plane. Strain is positive under tension, against a lattice that in an alloy is interpolated linearly between calculated ones.", "barriers_from_the_first_layer_into_the_second_eV": {"r²SCAN": {"electrons": 0.222, "holes": -0.24}, "HSE06": {"electrons": 0.161, "holes": -0.239}, "dielectric-dependent hybrid": {"electrons": 0.229, "holes": -0.102}, "that hybrid with spin–orbit coupling": {"electrons": 0.229, "holes": -0.102}}, "calculated_alignment": "staggered (type II)", "layers": [{"material": "β-In₀.₂₅Ga₁.₇₅O₃", "is_an_ordered_model_of_an_alloy": true, "strains_along_the_cell_vectors_in_the_plane_percent": [-1.46, -1.52], "principal_strains_in_the_plane_percent": [-1.52, -1.46], "strain_along_the_growth_percent": 1.17, "mean_bonds_A": {"In–O": 2.132, "Ga–O": 1.998, "Ga–O in tetrahedra": 1.841}, "electronic_permittivity_r2scan": 3.8, "share_of_exact_exchange": 0.263, "orbitals_of_the_edges_r2scan": {"valence": {"O 2p": 0.981, "Ga 4p": 0.006, "Ga 3d": 0.006}, "conduction": {"O 2s": 0.312, "O 2p": 0.015, "In 5s": 0.109, "Ga 4s": 0.548, "Ga 4p": 0.015}}, "gap_eV": {"r²SCAN": 2.886, "HSE06": 4.015, "dielectric-dependent hybrid": 4.862, "that hybrid with spin–orbit coupling": 4.863}, "structure_before_relaxing_A": {"symbols": ["O", "O", "O", "O", "O", "O", "O", "O", "O", "O", "O", "O", "In", "Ga", "Ga", "Ga", "Ga", "Ga", "Ga", "Ga"], "cell": [[12.254, 0.0, 0.0], [0.0, 3.039, 0.0], [-1.362959, 0.0, 5.754953]], "positions": [[1.871985, 0.0, 0.633045], [7.998985, 1.5195, 0.633045], [5.727704, 0.0, 1.479023], [11.854704, 1.5195, 1.479023], [9.538445, 0.0, 2.514914], [3.411445, 1.5195, 2.514914], [1.352596, 0.0, 3.240038], [7.479596, 1.5195, 3.240038], [5.163338, 0.0, 4.27593], [-0.963662, 1.5195, 4.27593], [9.019057, 0.0, 5.121908], [2.892057, 1.5195, 5.121908], [7.659671, 0.0, 1.807055], [1.532671, 1.5195, 1.807055], [3.23137, 0.0, 3.947898], [9.35837, 1.5195, 3.947898], [10.871733, 0.0, 1.179765], [4.744733, 1.5195, 1.179765], [0.019308, 0.0, 4.575187], [6.146308, 1.5195, 4.575187]]}, "structure_after_relaxing_A": {"symbols": ["O", "O", "O", "O", "O", "O", "O", "O", "O", "O", "O", "O", "In", "Ga", "Ga", "Ga", "Ga", "Ga", "Ga", "Ga"], "cell": [[12.254, 0.0, 0.0], [0.0, 3.039, 0.0], [-1.348804, 0.0, 5.770142]], "positions": [[1.914232, -0.0, 0.655582], [8.081377, 1.5195, 0.494551], [5.555045, -0.0, 1.369079], [11.887179, 1.5195, 1.488186], [9.664921, 0.0, 2.616802], [3.373183, 1.5195, 2.511165], [1.341312, -0.0, 3.234414], [7.525289, 1.5195, 3.375339], [5.130381, -0.0, 4.235739], [-0.883006, 1.5195, 4.35643], [9.134903, -0.0, 5.192233], [2.839735, 1.5195, 5.059643], [7.617232, -0.0, 1.838399], [1.504669, 1.5195, 1.83345], [3.221014, 0.0, 3.899001], [9.467728, 1.5195, 4.037418], [10.899657, -0.0, 1.215373], [4.568241, 1.5195, 1.082777], [0.099043, -0.0, 4.63752], [6.109826, 1.5195, 4.568321]]}}, {"material": "β-Al₀.₇₅In₀.₅Ga₀.₇₅O₃", "is_an_ordered_model_of_an_alloy": true, "strains_along_the_cell_vectors_in_the_plane_percent": [-1.57, -1.46], "principal_strains_in_the_plane_percent": [-1.57, -1.46], "strain_along_the_growth_percent": 1.46, "mean_bonds_A": {"In–O": 2.13, "Al–O": 1.963, "Al–O in tetrahedra": 1.796, "Ga–O in tetrahedra": 1.834}, "electronic_permittivity_r2scan": 3.53, "share_of_exact_exchange": 0.283, "orbitals_of_the_edges_r2scan": {"valence": {"O 2s": 0.005, "O 2p": 0.97, "Al 3p": 0.011}, "conduction": {"O 2s": 0.274, "O 2p": 0.11, "In 5s": 0.237, "In 5p": 0.017, "Al 3s": 0.089, "Ga 4s": 0.261, "Ga 4p": 0.006}}, "gap_eV": {"r²SCAN": 2.868, "HSE06": 3.937, "dielectric-dependent hybrid": 4.989, "that hybrid with spin–orbit coupling": 4.99}, "structure_before_relaxing_A": {"symbols": ["O", "O", "O", "O", "O", "O", "O", "O", "O", "O", "O", "O", "In", "Al", "In", "Al", "Al", "Ga", "Ga", "Ga"], "cell": [[12.254, 0.0, 0.0], [0.0, 3.039, 0.0], [-1.319176, 0.0, 5.747378]], "positions": [[1.876801, 0.0, 0.632212], [8.003801, 1.5195, 0.632212], [5.738956, 0.0, 1.477076], [11.865956, 1.5195, 1.477076], [9.557578, 0.0, 2.511604], [3.430578, 1.5195, 2.511604], [1.377246, 0.0, 3.235774], [7.504246, 1.5195, 3.235774], [5.195868, 0.0, 4.270302], [-0.931132, 1.5195, 4.270302], [9.058023, 0.0, 5.115166], [2.931023, 1.5195, 5.115166], [7.673419, 0.0, 1.804677], [1.546419, 1.5195, 1.804677], [3.261405, 0.0, 3.942701], [9.388405, 1.5195, 3.942701], [10.880709, 0.0, 1.178212], [4.753709, 1.5195, 1.178212], [0.054115, 0.0, 4.569165], [6.181115, 1.5195, 4.569165]]}, "structure_after_relaxing_A": {"symbols": ["O", "O", "O", "O", "O", "O", "O", "O", "O", "O", "O", "O", "In", "Al", "In", "Al", "Al", "Ga", "Ga", "Ga"], "cell": [[12.254, 0.0, 0.0], [0.0, 3.039, 0.0], [-1.298709, 0.0, 5.778112]], "positions": [[1.706125, 0.0, 0.634232], [8.162455, 1.5195, 0.583426], [5.629499, 0.0, 1.453882], [11.808489, 1.5195, 1.432512], [9.77017, 0.0, 2.624426], [3.262565, 1.5195, 2.322403], [1.208313, 0.0, 3.103068], [7.707022, 1.5195, 3.462701], [5.336632, 0.0, 4.300898], [-0.90853, 1.5195, 4.318734], [9.261137, 0.0, 5.210167], [2.773596, 1.5195, 5.185341], [7.724543, 0.0, 1.924973], [1.375193, 1.5195, 1.734255], [3.252093, 0.0, 3.846607], [9.548168, 1.5195, 4.074853], [10.920816, 0.0, 1.201477], [4.648084, 1.5195, 1.113076], [0.05838, 0.0, 4.596423], [6.308166, 1.5195, 4.657663]]}}], "superlattice": {"thicknesses_A": {"β-Al₀.₇₅In₀.₅Ga₀.₇₅O₃": 14.4, "β-In₀.₂₅Ga₁.₇₅O₃": 14.4}, "atoms_held": [1, 4, 7, 10, 13, 16, 19, 21, 23, 25, 26, 28, 31, 34, 37, 39, 41, 44, 46, 48, 51, 53, 54, 56, 58, 60, 63, 66, 69, 72, 75, 78, 80, 82, 85, 88, 91, 93, 95, 98], "structure_before_relaxing_A": {"symbols": ["O", "O", "O", "O", "O", "O", "O", "O", "O", "O", "O", "O", "O", "O", "O", "O", "O", "O", "O", "O", "O", "O", "O", "O", "O", "O", "O", "O", "O", "O", "In", "In", "In", "Al", "Al", "Al", "In", "In", "Al", "Al", "Al", "Al", "Al", "Ga", "Ga", "Ga", "Ga", "Ga", "Ga", "Ga", "O", "O", "O", "O", "O", "O", "O", "O", "O", "O", "O", "O", "O", "O", "O", "O", "O", "O", "O", "O", "O", "O", "O", "O", "O", "O", "O", "O", "O", "O", "In", "In", "Ga", "Ga", "Ga", "Ga", "Ga", "Ga", "Ga", "Ga", "Ga", "Ga", "Ga", "Ga", "Ga", "Ga", "Ga", "Ga", "Ga", "Ga"], "cell": [[12.254, 0.0, 0.0], [0.0, 3.039, 0.0], [5.635218, 0.0, 28.870635]], "positions": [[1.706125, 0.0, 0.634232], [12.661416, 0.0, 6.412344], [11.362707, 0.0, 12.190456], [8.162455, 1.5195, 0.583426], [6.863746, 1.5195, 6.361538], [5.565037, 1.5195, 12.13965], [5.629499, 0.0, 1.453882], [4.33079, 0.0, 7.231994], [3.032081, 0.0, 13.010106], [11.808489, 1.5195, 1.432512], [10.50978, 1.5195, 7.210624], [9.211071, 1.5195, 12.988736], [9.77017, 0.0, 2.624426], [8.471461, 0.0, 8.402538], [7.172752, 0.0, 14.18065], [3.262565, 1.5195, 2.322403], [1.963856, 1.5195, 8.100515], [12.919147, 1.5195, 13.878627], [1.208313, 0.0, 3.103068], [12.163604, 0.0, 8.88118], [7.707022, 1.5195, 3.462701], [6.408313, 1.5195, 9.240813], [5.336632, 0.0, 4.300898], [4.037923, 0.0, 10.07901], [11.34547, 1.5195, 4.318734], [10.046761, 1.5195, 10.096846], [9.261137, 0.0, 5.210167], [7.962428, 0.0, 10.988279], [2.773596, 1.5195, 5.185341], [13.728887, 1.5195, 10.963453], [7.724543, 0.0, 1.924973], [6.425834, 0.0, 7.703085], [5.127125, 0.0, 13.481197], [1.375193, 1.5195, 1.734255], [12.330484, 1.5195, 7.512367], [11.031775, 1.5195, 13.290479], [3.252093, 0.0, 3.846607], [1.953384, 0.0, 9.624719], [9.548168, 1.5195, 4.074853], [8.249459, 1.5195, 9.852965], [10.920816, 0.0, 1.201477], [9.622107, 0.0, 6.979589], [8.323398, 0.0, 12.757701], [4.648084, 1.5195, 1.113076], [3.349375, 1.5195, 6.891188], [14.304666, 1.5195, 12.6693], [12.31238, 0.0, 4.596423], [11.013671, 0.0, 10.374535], [6.308166, 1.5195, 4.657663], [5.009457, 1.5195, 10.435775], [10.247057, 0.0, 17.985933], [8.898253, 0.0, 23.756075], [4.160202, 1.5195, 17.824902], [15.065398, 1.5195, 23.595044], [13.88787, 0.0, 18.69943], [12.539066, 0.0, 24.469572], [7.966004, 1.5195, 18.818537], [6.6172, 1.5195, 24.588679], [5.743746, 0.0, 19.947153], [16.648942, 0.0, 25.717295], [11.706008, 1.5195, 19.841516], [10.357204, 1.5195, 25.611658], [11.022941, 0.0, 14.794623], [9.674137, 0.0, 20.564765], [8.325333, 0.0, 26.334907], [4.952918, 1.5195, 14.935548], [15.858114, 1.5195, 20.70569], [14.50931, 1.5195, 26.475832], [14.81201, 0.0, 15.795948], [13.463206, 0.0, 21.56609], [12.114402, 0.0, 27.336232], [8.798623, 1.5195, 15.916639], [7.449819, 1.5195, 21.686781], [6.101015, 1.5195, 27.456923], [6.562532, 0.0, 16.752442], [5.213728, 0.0, 22.522584], [16.118924, 0.0, 28.292726], [12.521364, 1.5195, 16.619852], [11.17256, 1.5195, 22.389994], [9.823756, 1.5195, 28.160136], [15.950057, 0.0, 19.16875], [14.601253, 0.0, 24.938892], [9.837494, 1.5195, 19.163801], [8.48869, 1.5195, 24.933943], [12.902643, 0.0, 15.45921], [11.553839, 0.0, 21.229352], [10.205035, 0.0, 26.999494], [6.895357, 1.5195, 15.597627], [5.546553, 1.5195, 21.367769], [16.451749, 1.5195, 27.137911], [6.978482, 0.0, 18.545724], [5.629678, 0.0, 24.315866], [12.901066, 1.5195, 18.413128], [11.552262, 1.5195, 24.18327], [9.780672, 0.0, 16.197729], [8.431868, 0.0, 21.967871], [7.083064, 0.0, 27.738013], [3.537455, 1.5195, 16.12853], [14.442651, 1.5195, 21.898672], [13.093847, 1.5195, 27.668814]]}, "structure_after_relaxing_A": {"symbols": ["O", "O", "O", "O", "O", "O", "O", "O", "O", "O", "O", "O", "O", "O", "O", "O", "O", "O", "O", "O", "O", "O", "O", "O", "O", "O", "O", "O", "O", "O", "In", "In", "In", "Al", "Al", "Al", "In", "In", "Al", "Al", "Al", "Al", "Al", "Ga", "Ga", "Ga", "Ga", "Ga", "Ga", "Ga", "O", "O", "O", "O", "O", "O", "O", "O", "O", "O", "O", "O", "O", "O", "O", "O", "O", "O", "O", "O", "O", "O", "O", "O", "O", "O", "O", "O", "O", "O", "In", "In", "Ga", "Ga", "Ga", "Ga", "Ga", "Ga", "Ga", "Ga", "Ga", "Ga", "Ga", "Ga", "Ga", "Ga", "Ga", "Ga", "Ga", "Ga"], "cell": [[12.254, 0.0, 0.0], [0.0, 3.039, 0.0], [5.635218, 0.0, 28.870635]], "positions": [[1.746613, 0.0, 0.654087], [12.661416, 0.0, 6.412344], [11.390732, 0.0, 12.226451], [8.050155, 1.5195, 0.513839], [6.863746, 1.5195, 6.361538], [5.575299, 1.5195, 12.127365], [5.592762, 0.0, 1.453711], [4.33079, 0.0, 7.231994], [2.979774, 0.0, 12.941008], [11.83867, 1.5195, 1.450367], [10.50978, 1.5195, 7.210624], [9.241581, 1.5195, 13.036305], [9.753809, 0.0, 2.616763], [8.471461, 0.0, 8.402538], [7.143773, 0.0, 14.131432], [3.275844, 1.5195, 2.304904], [1.963856, 1.5195, 8.100515], [12.925396, 1.5195, 14.019936], [1.221123, 0.0, 3.112316], [12.163604, 0.0, 8.88118], [7.699544, 1.5195, 3.443295], [6.408313, 1.5195, 9.240813], [5.338662, 0.0, 4.314136], [4.037923, 0.0, 10.07901], [11.339975, 1.5195, 4.30591], [10.046761, 1.5195, 10.096846], [9.261137, 0.0, 5.210167], [7.981427, 0.0, 10.994938], [2.773596, 1.5195, 5.185341], [13.682439, 1.5195, 10.965664], [7.705052, 0.0, 1.881229], [6.425834, 0.0, 7.703085], [5.0551, 0.0, 13.442591], [1.405591, 1.5195, 1.758231], [12.330484, 1.5195, 7.512367], [11.080876, 1.5195, 13.347984], [3.272105, 0.0, 3.840641], [1.953384, 0.0, 9.624719], [9.531623, 1.5195, 4.07507], [8.249459, 1.5195, 9.852965], [10.94514, 0.0, 1.25483], [9.622107, 0.0, 6.979589], [8.350284, 0.0, 12.753157], [4.639678, 1.5195, 1.045921], [3.349375, 1.5195, 6.891188], [14.223937, 1.5195, 12.70078], [12.31238, 0.0, 4.596423], [11.026866, 0.0, 10.393782], [6.308166, 1.5195, 4.657663], [5.003937, 1.5195, 10.432049], [10.252722, 0.0, 17.983312], [8.898253, 0.0, 23.756075], [4.122858, 1.5195, 17.809861], [15.065398, 1.5195, 23.595044], [13.88787, 0.0, 18.69943], [12.541337, 0.0, 24.483458], [7.966004, 1.5195, 18.818537], [6.620562, 1.5195, 24.573954], [5.743746, 0.0, 19.947153], [16.642248, 0.0, 25.727015], [11.706008, 1.5195, 19.841516], [10.353633, 1.5195, 25.607279], [10.956218, 0.0, 14.720733], [9.674137, 0.0, 20.564765], [8.323983, 0.0, 26.339652], [4.943079, 1.5195, 14.956802], [15.858114, 1.5195, 20.70569], [14.512466, 1.5195, 26.505336], [14.759526, 0.0, 15.754397], [13.463206, 0.0, 21.56609], [12.105255, 0.0, 27.351957], [8.806384, 1.5195, 15.932553], [7.449819, 1.5195, 21.686781], [6.084933, 1.5195, 27.399394], [6.576368, 0.0, 16.733193], [5.213728, 0.0, 22.522584], [16.151924, 0.0, 28.383045], [12.480087, 1.5195, 16.600616], [11.17256, 1.5195, 22.389994], [9.843858, 1.5195, 28.152408], [15.950057, 0.0, 19.16875], [14.615794, 0.0, 24.948916], [9.837494, 1.5195, 19.163801], [8.481928, 1.5195, 24.929558], [12.827509, 0.0, 15.418283], [11.553839, 0.0, 21.229352], [10.201999, 0.0, 26.978813], [6.924279, 1.5195, 15.57071], [5.546553, 1.5195, 21.367769], [16.432542, 1.5195, 27.19676], [6.979911, 0.0, 18.532205], [5.629678, 0.0, 24.315866], [12.894116, 1.5195, 18.399601], [11.552262, 1.5195, 24.18327], [9.785377, 0.0, 16.190785], [8.431868, 0.0, 21.967871], [7.045009, 0.0, 27.71845], [3.491792, 1.5195, 16.117785], [14.442651, 1.5195, 21.898672], [13.085958, 1.5195, 27.680776]]}}, "run_times": ["r²SCAN relaxation of a strained layer in the DFT code (20 atoms): 48 s on 16 vCPUs (AMD EPYC).", "r²SCAN bands and permittivity of a strained layer in the DFT code (20 atoms): 403 s on 16 vCPUs (AMD EPYC).", "r²SCAN, HSE06, dielectric-dependent hybrid and spin–orbit levels of a strained layer in the DFT code (20 atoms): 144 s on 16 vCPUs (Intel Xeon).", "r²SCAN relaxation of a strained layer in the DFT code (20 atoms): 53 s on 16 vCPUs (Intel Xeon).", "r²SCAN bands and permittivity of a strained layer in the DFT code (20 atoms): 69 s on 16 vCPUs (AMD EPYC).", "r²SCAN, HSE06, dielectric-dependent hybrid and spin–orbit levels of a strained layer in the DFT code (20 atoms): 104 s on 16 vCPUs (Intel Xeon).", "r²SCAN relaxation of the superlattice (100 atoms): 79 s on 16 vCPUs (AMD EPYC)."]}